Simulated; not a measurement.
{"series": "Knocking the modifier's own atom off bare Ru(0001), along the normal (1 in the cell, or 1.3 per nm²)", "what_changes": "the modifier, and with it the site", "about": "These values are gathered from the members' own records, and the series may have further members that aren't given here. A pair of members is compared in the methods that have both. The methods disagree on it if two put it in opposite orders, each by more than any stated margin, and it's otherwise too close to tell if one is within that margin. Signs are counted likewise. A percentage is null where the mean size is within the margin. Agreement between methods doesn't show that they're right.", "quantities": [{"quantity": "the least kick that takes it off, in eV", "methods_and_checks": ["Molecular dynamics in r²SCAN in VASP, on few k-points, with each threshold found to within 3%. Where surfaces are compared, each has one site, chosen for its few bonds to the host, and beside a foreign atom if any is. It needn't be the easiest site. A group's atoms all get the same velocity, and the threshold for a recoil of just one of them could be quite different. A sample was searched again in other functionals. Three thresholds in r²SCAN were checked against electron-beam damage. A threshold's largest part is the energy to free an atom, which was checked by 24 elements' cohesive energies, without zero-point or spin–orbit terms. In r²SCAN those are a mean of 0.36 eV (6%) off, and the differences between elements 0.51 eV (25%), of which 94% have the right sign. The three thresholds meet the marks that were set beforehand, but those differences miss theirs, of 20%, so a comparison between elemental solids is rough."], "members": [{"member": "added Br: Br from atom 60, with 3 bonds to Ru", "r²SCAN": 3.8}, {"member": "added Cl: Cl from atom 60, with 3 bonds to Ru", "r²SCAN": 3.94}, {"member": "added F: F from atom 60, with 3 bonds to Ru", "note": "Its own record lists doubts.", "r²SCAN": 4.22}, {"member": "added H: H from atom 60, with 3 bonds to Ru", "r²SCAN": 2.99}, {"member": "added N: N from atom 60, with 3 bonds to Ru", "r²SCAN": 6.41}, {"member": "added O: O from atom 60, with 3 bonds to Ru", "r²SCAN": 6.36}, {"member": "added S: S from atom 60, with 3 bonds to Ru", "r²SCAN": 6.28}]}, {"quantity": "the frozen removal energy, in eV", "methods_and_checks": ["In VASP, on few k-points. The energy to take the kicked atoms far away with every atom frozen, theirs and the slab's, as single points on the r²SCAN structure. The slab and the free atoms are each neutral, and each the lowest that a few starting spins led to. The other methods start from r²SCAN's electronic states, and only rVV10 has long-range dispersion. Nothing relaxes, so it's more than a desorption energy. It can't be measured."], "members": [{"member": "added Br: Br from atom 60, with 3 bonds to Ru", "r²SCAN": 3.71, "r²SCAN+rVV10": 3.94, "PBEsol": 4.04, "RPBE": 3.12}, {"member": "added Cl: Cl from atom 60, with 3 bonds to Ru", "r²SCAN": 3.9, "r²SCAN+rVV10": 4.09, "PBEsol": 4.28, "RPBE": 3.39}, {"member": "added F: F from atom 60, with 3 bonds to Ru", "note": "Its own record lists doubts.", "r²SCAN": 4.17, "r²SCAN+rVV10": 4.26, "PBEsol": 4.53, "RPBE": 3.82}, {"member": "added H: H from atom 60, with 3 bonds to Ru", "r²SCAN": 2.99, "r²SCAN+rVV10": 3.03, "PBEsol": 3.13, "RPBE": 2.72}, {"member": "added N: N from atom 60, with 3 bonds to Ru", "r²SCAN": 6.24, "r²SCAN+rVV10": 6.36, "PBEsol": 7.15, "RPBE": 5.99}, {"member": "added O: O from atom 60, with 3 bonds to Ru", "r²SCAN": 6.18, "r²SCAN+rVV10": 6.3, "PBEsol": 6.89, "RPBE": 5.71}, {"member": "added S: S from atom 60, with 3 bonds to Ru", "r²SCAN": 6.06, "r²SCAN+rVV10": 6.27, "PBEsol": 6.64, "RPBE": 5.46}], "agreement": {"margin": 0.1, "all methods": {"on_each_member's_sign": {"agree": 7, "disagree": 0}, "on_each_pair's_order": {"agree": 18, "disagree": 0, "too_close_to_tell": 3}}, "r²SCAN+rVV10 against r²SCAN": {"on_each_member's_sign": {"agree": 7, "disagree": 0}, "on_each_pair's_order": {"agree": 18, "disagree": 0, "too_close_to_tell": 3}, "mean_difference": 0.143, "mean_absolute_difference_as_percent_of_the_mean_size": 3.0, "mean_absolute_difference_in_changes_between_members_as_percent_of_their_mean_size": 5.2}, "PBEsol against r²SCAN": {"on_each_member's_sign": {"agree": 7, "disagree": 0}, "on_each_pair's_order": {"agree": 20, "disagree": 0, "too_close_to_tell": 1}, "mean_difference": 0.487, "mean_absolute_difference_as_percent_of_the_mean_size": 10.3, "mean_absolute_difference_in_changes_between_members_as_percent_of_their_mean_size": 19.5}, "RPBE against r²SCAN": {"on_each_member's_sign": {"agree": 7, "disagree": 0}, "on_each_pair's_order": {"agree": 20, "disagree": 0, "too_close_to_tell": 1}, "mean_difference": -0.434, "mean_absolute_difference_as_percent_of_the_mean_size": 9.1, "mean_absolute_difference_in_changes_between_members_as_percent_of_their_mean_size": 11.0}}}]}